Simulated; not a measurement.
{"formula": "Ca2Mg2PuN4", "space_group": "C2/m", "property": "electric field gradients and quadrupole couplings", "method": {"name": "r²SCAN", "program": "dft", "known_error": "In our tests on 74 crystals, none a known magnet or with a U, 83 quadrupole couplings lay typically 10% from the measured ones, but small ones can be far off, and in four salts with nearly degenerate d orbitals Fe's Mössbauer splittings were mostly 1.6 to 3 times too large."}, "notes": ["The gradients are for atoms at rest. Vzz is the tensor's principal value of largest size. A coupling is the size of eQVzz/h, for the isotope's tabulated quadrupole moment Q (Stone, IAEA, INDC(NDS)-0833, 2021). A site's number counts its element's sites in the structure's order.", "Spin–orbit coupling is left out, which can move the gradients at and beside Pu. In our tests it moved some heavy elements' by next to nothing, and Bi's in Bi₂Se₃ by over half.", "The gradients are those of the magnetic state, whose order, uneven filling of the orbitals or slight distortion can give a site a gradient or an asymmetry that the structure's symmetry forbids. Where it makes a site's atoms differ, the largest is given. An NQR line leaves out the hyperfine field of that order, which would split it.", "The remaining notes are on the crystal's structure and ground state.", "A partly filled 5f shell has several states in r²SCAN, and a calculation can end in one that is up to 0.1 eV per atom above the lowest, with another gap and another ranking of the magnetic orders.", "r²SCAN puts the filled 5f levels of plutonium too high and the empty ones too low, so the real gap may be much wider than r²SCAN's.", "The ground state's two gaps alone don't show whether spin–orbit coupling has inverted the bands.", "With spin–orbit coupling a gap in r²SCAN is usually too narrow, unless the bands are inverted, so it needn't be nearer the real one than the gap without.", "r²SCAN can choose the wrong magnetic order, or give one to a crystal that really has none."], "caution": "Some of these results are doubtful; see the notes after them.", "structure": {"cell": {"a": 11.598, "b": 3.483, "c": 8.46, "beta": 127.02}, "sites": [["Ca", "4i", 0.1811, 0, 0.79], ["Mg", "4i", 0.3587, 0, 0.6275], ["Pu", "2a", 0, 0, 0], ["N", "4i", 0.2238, 0, 0.3156], ["N", "4i", 0.4251, 0, 0.1131]], "relaxed_in": "r²SCAN", "starting_structure": "a calculated one from the Alexandria database"}, "values": {"sites": {"Ca": {"Vzz_1e21_V_per_m2": 5.36, "asymmetry": 0.15, "isotope": "43Ca", "quadrupole_coupling_size_MHz": 5.29, "highest_NQR_line_MHz": 1.13}, "Mg": {"Vzz_1e21_V_per_m2": -2.23, "asymmetry": 0.5, "isotope": "25Mg", "quadrupole_coupling_size_MHz": 10.7, "highest_NQR_line_MHz": 3.08}, "Pu": {"Vzz_1e21_V_per_m2": null}, "N1": {"Vzz_1e21_V_per_m2": 0.91, "asymmetry": 0.62, "Vzz_axis": "at 59° to its shortest bond (to Mg)", "isotope": "14N", "quadrupole_coupling_size_MHz": 0.448, "highest_NQR_line_MHz": 0.406}, "N2": {"Vzz_1e21_V_per_m2": 1.62, "asymmetry": 0.7, "Vzz_axis": "at 37° to its shortest bond (to Mg)", "isotope": "14N", "quadrupole_coupling_size_MHz": 0.801, "highest_NQR_line_MHz": 0.741}}}, "ground_state": {"method": "r²SCAN", "program": "dft", "energy_above_hull_meV_per_atom": 29, "magnetic_order": "antiferromagnetic"}, "notes_on_the_results": {"notes": ["In 10²¹ V/m², Vzz comes out as −20.4 (asymmetry 0.82) at Pu. That isn't given as a value, since the f shell may be partly filled, and this calculation can't be relied on for which of its orbitals are filled.", "By Löwdin's projections, N1's p orbital along the axis of Vzz holds 1.50 electrons, and the two across it 1.54 each on average; N2's p orbital along the axis of Vzz holds 1.43 electrons, and the two across it 1.44 each on average. These counts move charge from anions to cations, so they compare only between sites with like neighbours, and to about 0.03 electron. In our tests an imbalance of under 0.2 electron followed the gradient poorly.", "Where the asymmetry is near 1, Vzz's sign and axis say little.", "The remaining notes are on the crystal's structure and ground state.", "The ground state's moments on plutonium are the spins alone, without the orbital moments that spin–orbit coupling brings. The real moments on plutonium, and their order, may be quite different, or they may vanish."]}, "run_times": {"this_property": ["r²SCAN single point with electric field gradients (18 atoms, 378 k-points, spin-polarised): 69 s on 16 vCPUs (Intel Xeon).", "r²SCAN single point (18 atoms, 378 k-points, spin-polarised): 2.0 min on 16 vCPUs (Intel Xeon).", "Together these used 50 vCPU-minutes."]}}